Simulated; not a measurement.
{"formula": "AcNiZn2", "space_group": "Cmcm", "property": "plasma frequency and Fermi velocity", "method": {"name": "r²SCAN", "program": "The DFT code and BoltzTraP2 26.3.1", "known_error": "In our tests on 28 metals, its plasma frequencies missed the measured ones by 13% in the median and were mostly too high, most of all in the magnets Fe and FeSn, at 1.7 and 2.6 times the measured."}, "notes": ["BoltzTraP2 interpolated the bands from 1463 irreducible k-points. The sums over the Fermi surface are at 300 K, without spin–orbit coupling. The plasma frequency is Drude's, unscreened. All electrons are taken to have one mean free path λ, which isn't calculated. Correlations that make electrons heavier are left out."], "structure": {"cell": {"a": 4.076, "b": 10.491, "c": 7.467}, "sites": [["Ac", "4c", 0, 0.0495, 0.25], ["Ni", "4c", 0, 0.7779, 0.25], ["Zn", "8f", 0, 0.3236, 0.0588]], "relaxed_in": "r²SCAN", "starting_structure": "a calculated one from the Open Quantum Materials Database"}, "values": {"plasma_frequency_eV": 4.1, "rms_fermi_velocity_1e5_m_per_s": 5.28, "resistivity_times_mean_free_path_1e-16_ohm_m2": 16.4, "lowest_plasma_frequency_eV": 3.01, "highest_plasma_frequency_eV": 5.03, "resistivity_times_mean_free_path_along_best_axis_1e-16_ohm_m2": 11.6, "resistivity_times_mean_free_path_along_worst_axis_1e-16_ohm_m2": 27.6}, "ground_state": {"method": "r²SCAN", "program": "dft", "energy_above_hull_meV_per_atom": 0, "magnetic_order": "none"}, "notes_on_the_results": {"notes": ["The plasma frequency is 5.03 eV along a, 4.01 along c and 3.01 along b, with a root mean square of 4.10. On their own k-mesh, these sums have 0.46 states per eV and atom at the Fermi level.", "The resistivity times λ is 11.6 × 10⁻¹⁶ Ω m² along a, 16.6 along c and 27.6 along b, with a harmonic mean of 16.4."]}, "run_times": {"this_property": ["r²SCAN single point with band energies, 5 runs (8 atoms, 288 k-points): from 39 s (bands at 102 k-points) to 68 s (bands at 320 k-points) on 4 vCPUs, summing to 4.3 min.", "r²SCAN single point with band energies, 2 runs (8 atoms, 288 k-points): 22 s (bands at 605 k-points) and 61 s (bands at 1,463 k-points) on 16 vCPUs (AMD EPYC).", "BoltzTraP2, band interpolation and Boltzmann transport, 4 runs (8 atoms, 6 bands): from 6 s (228 irreducible k-points) to 15 s (1,463 irreducible k-points) on 4 vCPUs (Intel Xeon), summing to 35 s.", "Together these used 42 vCPU-minutes."]}}